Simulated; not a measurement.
{"formula": "Ba2Zn2SnSi", "space_group": "P-6m2", "property": "relaxed structure and formation energy", "method": {"name": "r²SCAN", "program": "dft", "known_error": "On alloys and other crystals with few anions or none in our tests, it missed measured formation enthalpies by 0.05 eV per atom and volumes by 1.5% on average. Its competing phases and elements may have used any of our builds. Put on one zero, their energies agreed within 0.13 meV per atom in nine of ten, but about one magnetic run in fifty ended in another state."}, "notes": ["A learned potential took the relaxation's first steps, and DFT finished it. No distortion of lower symmetry was looked for, except any that an order of spins or orbitals brings, so the crystal may be unstable against one.", "The values with spin–orbit coupling rest on a further run, with no atom moved. All the others leave it out.", "The hull is built from a list of measured and predicted phases of these elements, in the same method. Most of those were relaxed by a learned potential and then loosely by DFT, which in a few left the potential's cell as it was.", "The states at the Fermi level are averaged over about 0.1 eV.", "A label such as Zn1 counts that element's sites, in the structure's order.", "The formation energy is relative to bcc Ba, hcp Zn, grey Sn and diamond Si.", "Our list of phases has no other structure of this formula, so none was compared.", "r²SCAN puts grey tin, the reference for Sn, about 0.1 eV per atom too far below white tin, the metal (against the real difference in Mehl et al., arXiv:2010.07168). So a metal's formation energy can be about 0.1 eV too high for each Sn atom, as our fit to measured intermetallics also finds, with a wide scatter. That changes its energy above the hull only where elemental Sn is a competing phase."], "values": {"formation_energy_eV_per_atom": -0.529, "energy_above_hull_meV_per_atom": 23, "cohesive_energy_eV_per_atom": 3.02, "band_gap_eV": 0.0, "states_at_fermi_level_per_eV_per_atom": 0.22, "unenhanced_sommerfeld_coefficient_mJ_per_K2_per_mol_of_atoms": 0.51, "density_g_per_cm3": 5.2, "volume_Å3_per_atom": 29.41, "magnetic_order": "none", "formation_energy_with_spin_orbit_eV_per_atom": -0.53, "band_gap_with_spin_orbit_eV": 0.0, "states_at_fermi_level_with_spin_orbit_per_eV_per_atom": 0.21, "dimensions_of_bonding": 3, "is_polar": false, "nearest_neighbours_Å": {"Zn–Si": 2.61, "Zn–Sn": 2.61, "Ba–Zn": 3.53}, "neighbours": {"Ba": "6 Zn (3 at 3.53 and 3 at 3.68 Å), 3 Si at 3.53 Å and 3 Sn at 3.68 Å", "Zn1": "3 Si at 2.61 Å and 6 Ba at 3.53 Å", "Zn2": "3 Sn at 2.61 Å and 6 Ba at 3.68 Å", "Sn": "3 Zn at 2.61 Å and 6 Ba at 3.68 Å", "Si": "3 Zn at 2.61 Å and 6 Ba at 3.53 Å"}, "lowest_mixture_of_other_formulas": [{"formula": "BaZnSi", "space_group": "P6_3/mmc", "share_of_atoms": 0.5, "formation_energy_eV_per_atom": -0.468, "structure_is_from": "the Materials Project"}, {"formula": "BaZnSn", "space_group": "P6_3/mmc", "share_of_atoms": 0.5, "formation_energy_eV_per_atom": -0.636, "structure_is_from": "the Materials Project"}], "energy_above_that_mixture_meV_per_atom": 23}, "structure": {"cell": {"a": 4.527, "c": 9.941}, "sites": [["Ba", "2g", 0, 0, 0.2391], ["Zn", "1c", "1/3", "2/3", 0], ["Zn", "1f", "2/3", "1/3", 0.5], ["Sn", "1d", "1/3", "2/3", 0.5], ["Si", "1e", "2/3", "1/3", 0]], "relaxed_in": "r²SCAN", "before_relaxation": {"source": "a calculated one from the Open Quantum Materials Database", "space_group": "P-6m2", "cell": {"a": 4.569, "c": 9.885}, "sites": [["Ba", "2g", 0, 0, 0.2394], ["Zn", "1c", "1/3", "2/3", 0], ["Zn", "1f", "2/3", "1/3", 0.5], ["Sn", "1d", "1/3", "2/3", 0.5], ["Si", "1e", "2/3", "1/3", 0]]}}, "notes_on_the_results": {"notes": ["No lower state came from starting with parallel spins.", "Its electrons could fill whole bands, but these overlap the next by at least 0.79 eV."]}, "run_times": {"relaxation_and_ground_state": ["The learned potential PET-MAD, first guess at the structure, which DFT may not use (6 atoms): 16 s on 4 vCPUs (AMD EPYC).", "r²SCAN single point, 5 runs (6 atoms): from 8 s (256 k-points, light settings) to 13 s (256 k-points, spin-polarised, light settings) on 4 vCPUs (AMD EPYC), summing to 54 s.", "r²SCAN relaxation (6 atoms, 256 k-points, 4 steps): 13 s on 4 vCPUs (AMD EPYC).", "r²SCAN single point with band energies (6 atoms, 324 k-points, bands at 128 k-points): 18 s on 4 vCPUs (AMD EPYC).", "r²SCAN single point with density of states (6 atoms, 147 k-points, 1,176-point k-mesh for the density of states): 15 s on 4 vCPUs (AMD EPYC).", "r²SCAN+SOC single point with density of states (6 atoms, 147 k-points, 1,176-point k-mesh for the density of states): 16 s on 16 vCPUs (AMD EPYC).", "Together these used 12 vCPU-minutes."]}}